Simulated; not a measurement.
{"property": "capture of carriers at a defect's level", "host": "Hf₀.₅Zr₀.₅O₂ in hafnia's polar orthorhombic form, with Hf and Zr in alternate (001) planes", "formula": "HfZrO4", "space_group": "Pc", "defect": "Sr on a site of Hf next to Ti on a site of Hf", "symbol": "Sr_Hf–Ti_Hf", "level": "(-2/-3)", "series": ["Capture at the levels of Sr_Hf–Ti_Hf in Hf₀.₅Zr₀.₅O₂ in hafnia's polar orthorhombic form, with Hf and Zr in alternate (001) planes", "Capture at the (-2/-3) level of Sr_Hf in Hf₀.₅Zr₀.₅O₂ in hafnia's polar orthorhombic form, with Hf and Zr in alternate (001) planes, alone and with a neighbouring defect", "Capture at the (-2/-3) level of Ti_Hf in Hf₀.₅Zr₀.₅O₂ in hafnia's polar orthorhombic form, with Hf and Zr in alternate (001) planes, alone and with a neighbouring defect"], "method": "Every value is calculated by DFT, and not measured, in our plane-wave PAW DFT code. Each is under its method's name: the screened hybrid HSE06; DD-r²SCAN, which is r²SCAN with a share of 1/ε∞ = 0.205 of unscreened exact exchange; the middle-range hybrid HISS; or plain r²SCAN, whose gap is too narrow. The cell has 144 sites, on r²SCAN's lattice, with one mean-value k-point and smooth cutoffs centred on 510 eV (HSE06 and HISS) and 540 eV (DD-r²SCAN and r²SCAN). Each charge's start came from a search of many sites, shapes and spins in r²SCAN and HSE06, on an earlier build. HSE06 relaxed those starts. To find two states that a downhill path joins, one charge's structure is then given the other charge and relaxed. Each method relaxed both states at those spins, and followed each along the line through the minima, with closed shells kept unpolarised. Lower electronic states were searched for at both minima's structures, and not at the other points. The points take a looser SCF tolerance than the default, which moved a test's energy by under 0.2 meV. Where the carrier leaves its orbital on the defect, the difference of the two curves is extended as a straight line. Levels have Kumagai and Oba's correction (Phys. Rev. B 89, 195205), and count from that method's own band edges. The ions beyond the cell are added, as a second vibration that a point charge displaces, to the relaxation energies, Huang–Rhys factors, light, barriers and cross-sections. Cross-sections follow Alkauskas, Yan and Van de Walle (Phys. Rev. B 90, 075202), on each method's anharmonic curves. All take HSE06's electron–phonon coupling with the bands within 26 meV of the edge, uncorrected for the cell's charge, and a point charge's Sommerfeld factor at HSE06's harmonic mean mass. That analysis is by our own code. There is no spin–orbit coupling, dispersion term, vibrational entropy or narrowing of the gap by vibrations.", "lab_check": {"result": "This kind missed most of the marks that were set before it was compared with measurements. Only its levels passed. The figures are HSE06's, mostly for Si, Ge and GaN, and no gate oxide or silicon nitride was checked.", "levels": "Passed in HSE06 and DD-r²SCAN, and missed in the other two. 55 of 57 were found, and missed by 0.13 eV on average (10% of the gap), and by up to 0.67. DD-r²SCAN's missed by 0.13, HISS's by 0.18 and r²SCAN's by 0.28. Differences within a host missed by 0.14 eV, which is 90% of their mean size, though those over 0.2 eV had the right sign in 93% of pairs. The only three in oxides (Ga₂O₃ and ZnO) were all about 0.4 eV too shallow (34 to 71% of their depth). HSE06's gaps of GaN and AlN are 8% too narrow, and the other hybrids' 5 to 16% too wide. Oxides' gaps may be further off.", "relaxation_energies": "Missed. 20 were too large by 0.17 eV on average (53% of the measured mean), as an offset and not a factor, and the other hybrids' were larger still. In GaN about 0.07 eV of that comes from how the measured ones are defined. Changes within a host were good to 28%, and those over 0.1 eV had the right sign in 96% of pairs. Ten phonon energies were 37% too low, largely as they leave out the ions beyond the cell.", "light": "Missed. All 16 energies were too low, by 0.45 eV on average (17%; DD-r²SCAN's missed by 12% and HISS's by 11%) and by up to 1.3 in ZnO, though changes over 0.2 eV within a host all had the right sign. Ten widths in GaN were within 11% on average, but their order was unreliable.", "cross_sections": "Missed badly. 30 of 44 got a value. The 16 that release under three times their relaxation energy were off by a median factor of 10, and by up to 10⁵. The other 14 were off by a median factor of about 6,000, and by up to 10¹⁰ or more, nearly all too low, as were all 7 at attractive centres.", "barriers": "Missed. The cross-sections' own had a value for only 11, which missed by 0.02 eV on average, or as much as their size. Of the 16 classical barriers on the curves, 8 were under 0.1 eV, and the rest were 0.12 to 2.3 eV. So a high barrier or a small cross-section here doesn't show that the real capture is slow."}, "known_error": "A random sample, of 69 levels of 25 defects, was repeated in HSE06 in a cell about twice as large, at one k-point. In gaps over 2 eV the levels moved by 0.3% of the gap on average, the relaxation energies by 1.5% of their mean and the barriers by 5% of theirs. In narrower gaps those were 1.3%, 7% and 27%, the last mostly in a few cases. Cross-sections typically moved under twofold, but at worst by over 10⁵ (in Ge). By the later, fuller set of those repeats, about one in nine distances between the minima, and one in seven Huang–Rhys factors, moved by 10% or more. Searching 26 crossings in all coordinates changed their barriers by about 20% of their mean, and lowered 5 by over 0.1 eV. In a small cell, VASP's HSE06 repeated 172 sums of the two relaxation energies to 0.3% of their mean in the wider gaps, and to 0.5% in the narrower. In one more it ended in another electronic state, and was 55% higher. A barrier that rests on an extended curve is rough. Searching 61 defects again, with three times the random moves, found a lower state at 7 of their 183 stable charges (4%).", "definitions": "Q is the mass-weighted distance along the straight line from the higher charge's minimum (x = 0) to the lower's (x = 1). A charge's relaxation energy is its energy at the other's structure above its own minimum. Its phonon energy is from the cell's curvature along Q about that minimum, and its Huang–Rhys factor counts the phonons in its relaxation. A barrier on the curves is the least classical energy at which the two states meet, with the carrier at its band's edge. Tunnelling or a crossing off the line can make a real activation energy far lower, and a repulsive centre's field adds to it. Marcus's is (released − λ)²/4λ, for the mean relaxation energy λ, where the two are within twofold. A capture is inverted if it releases more than the final charge's relaxation energy. Light's energies are vertical ones, between the level and that band's edge. They're given where they lie in the gap and both charges keep the carrier on the defect, and don't show that it glows. A width is at half height, for a Gaussian. It takes one vibration along the line for all those in the cell, and so is narrower than they would give wherever soft and stiff ones both take part. A cross-section is for direct capture by many phonons alone, into one final structure, and is the coefficient over √(3kT/m), with the density-of-states mass. It leaves out capture through excited or hydrogen-like states, other vibrations, Auger capture and light, so a real one can be far larger. The carrier is taken to be in its band, though many oxides trap holes by themselves. A host's atom between the sites, with an empty site beside it, has sometimes just swung aside by about 1 Å, with its bonds whole. A small v is a vacancy.", "notes_with_values_in_HSE06_unless_they_name_another_method": ["In this host HSE06 traps a hole with no defect, about 0.35 eV from its band's edge. So a defect binds one only by as much as its level is deeper than that.", "Some of these results are doubtful; see the notes after them."], "band_gap_eV": {"HSE06": 5.62, "DD-r²SCAN": 6.33, "HISS": 6.49, "r²SCAN": 4.47}, "level_above_valence_band_eV": {"HSE06": 4.21, "DD-r²SCAN": 4.49, "HISS": 4.43, "r²SCAN": 3.75}, "distance_between_the_minima_u½Å": {"HSE06": 1.68, "DD-r²SCAN": 1.69, "HISS": 1.74, "r²SCAN": 1.51}, "longest_move_of_an_atom_Å": {"HSE06": 0.14, "DD-r²SCAN": 0.14, "HISS": 0.15, "r²SCAN": 0.13}, "part_of_each_relaxation_energy_from_ions_beyond_the_cell_eV": 0.29, "states": [{"charge": -2, "net_spin_μB": 0, "structure_in_HSE06": "One Sr lies on a 7-fold site of Hf, with 8 O at 2.25 to 3.05 Å. One Ti lies on a 7-fold site of Hf, with 7 O at 1.76 to 2.67 Å. Those two atoms are 3.76 Å apart.", "relaxation_energy_eV": {"HSE06": 1.11, "DD-r²SCAN": 1.14, "HISS": 1.23, "r²SCAN": 0.95}, "phonon_energy_meV": {"HSE06": 52, "DD-r²SCAN": 52, "HISS": 54, "r²SCAN": 51}, "Huang_Rhys_factor": {"HSE06": 19.0, "DD-r²SCAN": 20.0, "HISS": 21.0, "r²SCAN": 16.0}}, {"charge": -3, "net_spin_μB": 1, "structure_in_HSE06": "One Sr lies on a 7-fold site of Hf, with 8 O at 2.26 to 3.06 Å. One Ti lies on a 7-fold site of Hf, with 7 O at 1.89 to 2.65 Å. Those two atoms are 3.76 Å apart.", "relaxation_energy_eV": {"HSE06": 1.11, "DD-r²SCAN": 1.15, "HISS": 1.26, "r²SCAN": 0.86}, "phonon_energy_meV": {"HSE06": 49, "DD-r²SCAN": 50, "HISS": 51, "r²SCAN": 48}, "Huang_Rhys_factor": {"HSE06": 20.0, "DD-r²SCAN": 21.0, "HISS": 23.0, "r²SCAN": 16.0}}], "electron_capture": {"reaction": "Sr_Hf–Ti_Hf(-2) + e⁻ → Sr_Hf–Ti_Hf(-3)", "centre": "repulsive", "energy_released_eV": {"HSE06": 1.41, "DD-r²SCAN": 1.84, "HISS": 2.07, "r²SCAN": 0.71}, "barrier_on_the_curves_eV": {"HSE06": 0.02, "r²SCAN": 0.01}, "Marcus's_barrier_eV": {"HSE06": 0.02, "DD-r²SCAN": 0.11, "HISS": 0.13, "r²SCAN": 0.01}, "emitted_light_eV": {"HSE06": 0.3, "DD-r²SCAN": 0.69, "HISS": 0.81}, "its_width_at_0_K_eV": {"HISS": 0.64}, "absorbed_light_that_frees_the_carrier_eV": {"HSE06": 2.52, "DD-r²SCAN": 2.98, "HISS": 3.3, "r²SCAN": 1.66}, "direct_multiphonon_cross_section_at_300_K_cm²": {"HSE06": 1.3e-18, "DD-r²SCAN": 1.8e-19, "HISS": 1.2e-19, "r²SCAN": 1.5e-18}, "its_range_among_the_hybrids_in_decades": 1.0, "in_HSE06": {"coupling_eV_per_u½Å": 0.026, "coupling_taken_at": "Sr_Hf–Ti_Hf(-3)", "Sommerfeld_factor_at_300_K": 0.0004, "coefficient_at_300_K_cm³_per_s": 1.2e-11, "cross_section_cm²": {"150 K": 1.2e-19, "450 K": 4e-18}, "its_activation_energy_near_300_K_eV": 0.08}}, "hole_capture": {"reaction": "Sr_Hf–Ti_Hf(-3) + h⁺ → Sr_Hf–Ti_Hf(-2)", "centre": "attractive", "energy_released_eV": {"HSE06": 4.21, "DD-r²SCAN": 4.49, "HISS": 4.43, "r²SCAN": 3.75}, "barrier_on_the_curves_eV": {"HSE06": "over 2.5", "DD-r²SCAN": "over 2.5", "HISS": "over 2.5"}, "Marcus's_barrier_eV": {"HSE06": 2.17, "DD-r²SCAN": 2.45, "HISS": 2.03, "r²SCAN": 2.24}, "emitted_light_eV": {"HSE06": 3.1, "DD-r²SCAN": 3.35, "HISS": 3.2, "r²SCAN": 2.81}, "its_width_at_0_K_eV": {"HSE06": 0.58, "DD-r²SCAN": 0.59, "HISS": 0.62, "r²SCAN": 0.55}, "absorbed_light_that_frees_the_carrier_eV": {"HSE06": 5.32, "DD-r²SCAN": 5.64, "HISS": 5.69}, "doubts_on_the_cross_section": "In HSE06 the capture releases over three times its relaxation energy, where one vibration gives far too little, and other routes usually take over. An attractive centre often captures much faster through its hydrogen-like states.", "direct_multiphonon_cross_section_at_300_K_cm²": {"HSE06": "under 1e-24", "DD-r²SCAN": "under 1e-24", "HISS": "under 1e-24", "r²SCAN": "under 1e-24"}, "in_HSE06": {"coupling_eV_per_u½Å": 0.012, "coupling_taken_at": "Sr_Hf–Ti_Hf(-2)", "Sommerfeld_factor_at_300_K": 27.0}}, "agreement_between_methods": {"the_level_lies": {"in the gap's upper half": "HSE06, DD-r²SCAN, HISS and r²SCAN"}, "the_lower_barrier_on_the_curves_is": {"the electron's": "HSE06, DD-r²SCAN, HISS and r²SCAN"}, "the_electron's_capture_is": {"inverted": "HSE06, DD-r²SCAN and HISS", "not inverted": "r²SCAN"}, "the_hole's_capture_is": {"inverted": "HSE06, DD-r²SCAN, HISS and r²SCAN"}, "range_of_λ_among_the_hybrids_as_percent_of_its_mean": 12}, "atoms_in_HSE06": {"orbital_that_takes_the_carrier": "By Löwdin's projections at x = 0.5 and one k-point, which can make like atoms differ, it has 84% on Ti1 (mostly d), and 1% on the half of the atoms that is furthest from the defect.", "bonds_and_near_distances_that_change_most_Å_from_-2_to_-3": ["Zr1–O1 2.214 → 2.040", "O4–Ti1 2.060 → 2.189", "O1–Ti1 1.764 → 1.889", "O2–Ti1 1.937 → 2.062", "O5–Ti1 2.097 → 2.205", "O5–Zr2 2.369 → 2.263"], "columns": "atom | place at x = 0, in Å from the defect's middle | move to x = 1, in Å | moments at x = 0 and 1, in μB | Bader charges likewise", "nearest_atoms": ["Sr1 | -1.41 -1.25 -0.01 | 0.00 0.00 0.00 | 0.00 0.00 | 1.60 1.59", "Ti1 | 1.41 1.25 0.01 | 0.00 0.00 0.00 | 0.00 0.88 | 2.40 2.07", "O1 | 0.57 -0.04 -0.86 | -0.05 -0.09 -0.08 | 0.00 0.00 | -1.23 -1.34", "O2 | 1.82 0.33 1.66 | 0.01 -0.01 0.13 | 0.00 0.01 | -1.33 -1.36", "O3 | 3.10 0.39 -0.71 | 0.03 -0.02 -0.05 | 0.00 0.01 | -1.34 -1.36", "O4 | 2.25 2.63 -1.27 | 0.10 0.09 -0.06 | 0.00 0.01 | -1.37 -1.39", "O5 | -0.04 2.29 1.11 | -0.09 0.02 0.06 | 0.00 0.01 | -1.37 -1.39", "O6 | 2.57 2.70 1.23 | -0.03 -0.01 -0.02 | 0.00 0.00 | -1.37 -1.38", "O8 | -2.87 -2.47 1.33 | 0.00 0.00 0.00 | 0.00 0.00 | -1.37 -1.37", "O9 | -0.76 -0.33 2.12 | -0.02 -0.01 0.02 | 0.00 0.00 | -1.34 -1.34", "O10 | -0.16 -2.79 -1.39 | -0.01 -0.03 0.00 | 0.00 0.00 | -1.40 -1.40", "O11 | -0.03 -2.79 1.32 | -0.01 -0.01 0.00 | 0.00 0.00 | -1.37 -1.38", "O12 | -3.07 -2.49 -1.39 | 0.00 0.00 0.00 | 0.00 0.00 | -1.37 -1.38", "Zr1 | 0.96 -1.34 -2.61 | -0.02 0.05 0.05 | 0.00 0.00 | 2.74 2.73", "Zr2 | -1.70 1.35 2.51 | 0.01 0.01 -0.01 | 0.00 0.00 | 2.71 2.71"]}, "curves_in_HSE06": {"columns": "x | Q in u½Å | the cell's energy in eV above its own minimum, of Sr_Hf–Ti_Hf(-2) | of Sr_Hf–Ti_Hf(-3). Brackets mark a point that the curve leaves out, as one charge's electrons are changing their state there or before it, and a dash one that wasn't obtained.", "points": ["-1.56 | -2.62 | 2.625 | –", "-1.17 | -1.98 | 1.421 | –", "-0.79 | -1.33 | 0.618 | (2.281)", "-0.40 | -0.68 | 0.152 | 1.613", "0.00 | 0.00 | 0.000 | 0.824", "0.25 | 0.42 | 0.055 | 0.462", "0.50 | 0.84 | 0.214 | 0.204", "0.75 | 1.26 | 0.472 | 0.051", "1.00 | 1.68 | 0.823 | 0.000", "1.41 | 2.38 | 1.605 | 0.139", "1.86 | 3.13 | 2.718 | 0.603", "2.30 | 3.88 | 4.125 | 1.410", "2.76 | 4.64 | 5.888 | 2.618"]}, "host_crystal": {"primitive_cell_Å": ["0.0000 5.0511 0.0000", "-0.0077 0.0000 5.0781", "5.2654 0.0000 -0.0080"], "supercell_matrix": [[-2, 1, -1], [1, -2, -1], [-1, -2, 1]], "nearest_image_Å": 12.5, "means_over_directions_in_r²SCAN": {"optical_permittivity": 4.88, "static_permittivity": 23.6, "mean_longitudinal_optical_phonon_meV": 83}, "masses_of_one_band_and_valley_in_HSE06": {"electron": {"density_of_states": 1.8, "harmonic_mean": 1.8}, "hole": {"density_of_states": 2.5, "harmonic_mean": 1.7}}}, "notes_on_the_results": {"notes_with_values_in_HSE06_unless_they_name_another_method": ["This Sr_Hf–Ti_Hf(-2) lies 0.03 eV above the lowest that was found at that charge. The level between the two charges' lowest states is at 4.24 eV from the valence band's edge.", "In the search for starts this pair at -3 lay above its separated parts at every Fermi level, so there it isn't bound, and would last only while they can't move."]}, "run_times": ["HSE06 relaxation and search for lower electronic states in our DFT code, 3 runs (144 atoms): 29 to 53 s each on one H100.", "HSE06 in our DFT code: both charges' relaxations, the points of both curves, and the searches for lower electronic states (144 atoms): 284 s on one H100.", "HSE06 relaxation of the perfect supercell, and band edges in the primitive cell, in our DFT code (144 atoms): 24 s on one H200.", "HSE06 electron–phonon couplings with the band edges in our DFT code (144 atoms): 151 s on one H100.", "DD-r²SCAN in our DFT code: both charges' relaxations, the points of both curves, and the searches for lower electronic states (144 atoms): 293 s on one H100.", "DD-r²SCAN relaxation of the perfect supercell, and band edges in the primitive cell, in our DFT code (144 atoms): 24 s on one H200.", "HISS in our DFT code: both charges' relaxations, the points of both curves, and the searches for lower electronic states (144 atoms): 313 s on one H100.", "HISS relaxation of the perfect supercell, and band edges in the primitive cell, in our DFT code (144 atoms): 34 s on one H200.", "r²SCAN in our DFT code: both charges' relaxations, the points of both curves, and the searches for lower electronic states (144 atoms): 860 s on 32 vCPUs (Intel Xeon 6975P-C).", "r²SCAN relaxation of the perfect supercell, and band edges in the primitive cell, in our DFT code (144 atoms): 17 s on 32 vCPUs (AMD EPYC)."]}